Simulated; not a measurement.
{"step": "CH3C(CH3)N* + O* → CH3C(CH2)N* + OH*", "face": "Mo(111)", "about": "Part of a network of reactions for the thermal atomic layer deposition of Mo on itself. The slab was cut from the crystal at rev-vdW-DF2's lattice (a = 3.149 Å), and is 9.7 Å thick, with its lowest 50% of atoms held. In rev-vdW-DF2 its surface energy is 8% above that of the lowest face that was tried, (110). In rev-vdW-DF2's tests of this slab with Cl, CO and an adatom, a finer k-mesh than the energies' moved an energy of adsorption by up to 0.03 eV (1.5%), a wider cell (where the site was the same) by 0.010 eV (0.6%), and more held layers by 0.06 eV (3.7%), where the percentages are of those energies' mean size.", "method": "Plane-wave PAW DFT in our DFT code. rev-vdW-DF2 made the structures and vibrations, from starts that learned potentials proposed, and r²SCAN+rVV10, optB88-vdW and RPBE are single points on those structures. optB88-vdW is close kin to rev-vdW-DF2, so their agreement shows little, and RPBE has no dispersion, so it binds large fragments too weakly. A star marks what is adsorbed. Each fragment is alone in its cell on a clean face, where a film that grows is crowded and rough. Energies are electronic, with no zero-point energy unless they say so. The slab is Mo84, with its lowest 42 atoms held, in a cell of 1.20 nm² by 27.5 Å, with a dipole correction. Its k-mesh is 2×2 shifted for structures and 3×3 shifted for energies, which are extrapolated from a Gaussian smearing of 0.2 eV. Each energy had a search for lower electronic states. rev-vdW-DF2's also tested for a magnet, and the other methods have spin only where it found one. Wavenumbers are with the slab held still, so by the reduced mass the stretch of a bond to one of its atoms is too low, by up to about half where that atom is much the lighter. Reactants and products are each at their lowest found, and apart, from runs that aren't among those timed here. Atoms count as bonded within 1.22 times the sum of their covalent radii plus 0.1 Å, and hollows of different stacking aren't told apart.", "search": "The learned potential PET-MAD began 18 scans and 40 guesses with the bonds half made, and refined the lowest, which it also tried at 24 other places. Another learned potential climbed from 32 copies of the lowest tops. DFT tried 3 of the lowest paths, and a lower one may exist. Moves between sites and conformers are taken to be faster than the step. One calculator jumped between all these structures, which is the likely cause of any warning on its trajectory's energy.", "known_errors": ["Against 15 barriers of small molecules on Ru, Rh, Ir and NiAl, derived from measurements (three are those of functionals that match molecular beams, one of them RPBE), the mean absolute error was 0.41 eV (46% of the mean size) in rev-vdW-DF2, 0.50 (55%) in r²SCAN+rVV10, 0.35 (39%) in optB88-vdW and 0.16 (18%) in RPBE. On average rev-vdW-DF2 put the 7 from the gas 0.56 eV (77%) too low, the 5 splittings on the surface 0.29 eV (31%) too low and the 3 recombinations 0.28 eV (22%) too high. In rev-vdW-DF2, 29 differences between them of over 0.2 eV (0.87 on average) were 58% off, and 86% had the right sign. So rev-vdW-DF2 missed our pass mark (0.2 eV and 25%, with differences under 50% off and 85% right in sign). RPBE met it. Trends between faces are barely tested. No measured case had a halogen, a precursor or a large ligand, or was on Mo or a silicide.", "A random 162 steps were searched again on PET-MAD alone, about three times as hard and from another seed. In rev-vdW-DF2 its top was over 0.1 eV lower (about 14% of a typical barrier) in 24, and that much higher in 11. Only 10 of the lower ones were converged saddles that lead to the products, and those were at most 0.5 eV lower.", "As a test of the program alone, VASP made r²SCAN+rVV10 single points on the same structures for 1099 steps of smaller fragments without spin. Its barriers differed from our DFT code's by a mean 0.004 eV (0.6% of their mean size), and by at most 0.03."], "outcome": "The top is a saddle that was converged on DFT's forces, with a negative curvature along its mode. DFT relaxations from its two sides gave the structures before and after it. Those could stop at 0.05 eV/Å, so either may be a shelf and no true minimum.", "top_above_the_reactants_eV": {"rev-vdW-DF2": 0.79, "r²SCAN+rVV10": 0.82, "optB88-vdW": 0.78, "RPBE": 0.53, "range": "0.29 eV, 40% of their mean size (0.04 eV without RPBE)"}, "reaction_energy_eV": {"rev-vdW-DF2": 0.11, "r²SCAN+rVV10": 0.01, "optB88-vdW": 0.16, "RPBE": 0.01, "range": "0.15 eV, of values near zero (0.15 eV without RPBE)", "signs": "too near zero to tell"}, "rates": {"about": "By transition-state theory, at kT/h over the highest in free energy of the top and the two sides, with no tunnelling, diffusion or count of equivalent paths. Where two fragments meet, a constant is per site, and is to be multiplied by both coverages. The adsorbate's atoms vibrate harmonically on a rigid slab, with imaginary modes and those under 50 cm⁻¹ raised to that, which understates the entropy of what is loosely bound.", "°C": [200, 300, 400], "forward": {"rev-vdW-DF2_zero_point_change_to_the_top_eV": -0.13, "rev-vdW-DF2_prefactor_over_the_top_at_300_°C_per_s": "4.2e+12", "log10_rate_constant_per_s": {"rev-vdW-DF2": [5.5, 6.8, 7.7], "r²SCAN+rVV10": [5.2, 6.5, 7.5], "optB88-vdW": [5.6, 6.9, 7.8], "RPBE": [8.3, 9.1, 9.7], "range": [3.1, 2.6, 2.2], "range_without_RPBE": [0.4, 0.4, 0.3]}}, "backward": {"rev-vdW-DF2_zero_point_change_to_the_top_eV": -0.09, "rev-vdW-DF2_prefactor_over_the_top_at_300_°C_per_s": "5.6e+12", "log10_rate_constant_per_s": {"rev-vdW-DF2": [6.4, 7.5, 8.3], "r²SCAN+rVV10": [5.0, 6.4, 7.4], "optB88-vdW": [7.1, 8.1, 8.8], "RPBE": [8.2, 9.0, 9.6], "range": [3.2, 2.6, 2.2], "range_without_RPBE": [2.1, 1.7, 1.4]}}}, "in_rev-vdW-DF2": {"apart": {"CH3C(CH3)N*": "C to 1 Mo; N to 4 Mo", "O*": "O to 4 Mo", "CH3C(CH2)N*": "C to 2 Mo; H to 1 Mo; C to 1 Mo; N to 4 Mo", "OH*": "O to 2 Mo"}, "along_the_path": {"before": {"eV_against_the_top_on_the_structures_mesh": -0.67, "parting_C6–H8_Å": 1.14, "forming_H8–O11_Å": 2.3, "bonded": "C to 1 Mo (×2); H to 1 Mo; N to 3 Mo; O to 2 Mo"}, "top": {"eV_against_the_top_on_the_structures_mesh": 0.0, "parting_C6–H8_Å": 1.45, "forming_H8–O11_Å": 1.28, "bonded": "C to 1 Mo (×2); N to 3 Mo; O to 2 Mo"}, "after": {"eV_against_the_top_on_the_structures_mesh": -0.51, "parting_C6–H8_Å": 2.38, "forming_H8–O11_Å": 0.98, "bonded": "C to 1 Mo (×2); N to 3 Mo; O to 2 Mo"}}, "at_the_top": {"bonds_to_the_slab_Å": {"C5–Mo(s)": [2.29], "C6–Mo(s)": [2.41], "N10–Mo(s)": [2.06, 2.15, 2.4], "O11–Mo(s)": [2.02, 2.05]}, "own_bonds_Å": {"C1–C5": 1.51, "C5–C6": 1.49, "C5–N10": 1.35}, "bader_charge_e": -1.81, "bader_charges_e": {"C1": 0.02, "C5": 0.37, "C6": -0.31, "N10": -1.27, "O11": -1.09}, "work_function_eV": {"clean": 4.27, "with_it": 4.01}, "d_band_centre_of_the_bonded_atoms_when_clean_eV": -0.14, "largest_move_of_a_slab_atom_Å": 0.26, "wavenumbers_cm-1": "1464i 86 128 153 179 226 249 301 309 358 449 470 553 581 606 818 876 957 990 1031 1176 1234 1292 1342 1346 1387 1416 1424 2886 2914 2973 3010 3016", "structure_Å": "C1 0.00 0.00 3.02; H2 -0.41 -0.57 3.88; H3 0.76 0.69 3.42; H4 -0.82 0.59 2.58; C5 0.58 -0.95 2.01; C6 1.95 -1.50 2.21; H7 1.96 -2.61 2.15; H8 3.22 -1.46 1.51; H9 2.38 -1.16 3.16; N10 -0.19 -1.42 1.02; O11 4.44 -1.72 1.21; Mo(s) 1.73 -0.29 0.14; Mo(s) 0.29 -2.40 -0.73; Mo(s) -2.12 -1.64 0.10; Mo(s) 4.40 -0.80 -0.61; Mo(s) 5.22 -3.22 0.10"}}, "run_times": ["a search for a fragment's poses with the learned potential PET-MAD (94 atoms): 375 s on 16 vCPUs (AMD EPYC).", "a search for a step's saddles with the learned potential PET-MAD (95 atoms): 1,673 s on 16 vCPUs (AMD EPYC).", "rev-vdW-DF2 search for a saddle and its ends in our DFT code, with the learned potential PET-MAD choosing the steps (95 atoms): 1,155 s on 16 vCPUs (AMD EPYC).", "rev-vdW-DF2 relaxation of a slab in our DFT code (84 atoms): 71 s on 16 vCPUs (Intel Xeon).", "rev-vdW-DF2 single point on a slab in our DFT code, with a search for lower electronic states, 3 runs (84 to 95 atoms): 73 to 1,066 s each on 16 vCPUs (AMD EPYC, Intel Xeon).", "r²SCAN+rVV10 single point on a slab in our DFT code, with a search for lower electronic states, 2 runs (84 to 95 atoms): 220 to 519 s each on 16 vCPUs (AMD EPYC, Intel Xeon).", "optB88-vdW single point on a slab in our DFT code, with a search for lower electronic states, 2 runs (84 to 95 atoms): 70 to 82 s each on 16 vCPUs (AMD EPYC).", "RPBE single point on a slab in our DFT code, with a search for lower electronic states, 2 runs (84 to 95 atoms): 62 to 80 s each on 16 vCPUs (AMD EPYC).", "searches for saddles and their ends with a learned potential, and not DFT (95 atoms): 20 s on one shared H100.", "rev-vdW-DF2 force constants of an adsorbate by finite differences in our DFT code, 2 runs (95 atoms): 688 to 1,305 s each on 16 vCPUs (AMD EPYC, Intel Xeon)."]}